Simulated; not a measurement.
{"formula": "La5PdSn2", "space_group": "Pbam", "property": "relaxed structure and formation energy", "method": {"name": "r²SCAN", "program": "dft", "known_error": "On alloys and other crystals with few anions or none in our tests, it missed measured formation enthalpies by 0.05 eV per atom and volumes by 1.5% on average. Its competing phases and elements may have used any of our builds. Put on one zero, their energies agreed within 0.13 meV per atom in nine of ten, but about one magnetic run in fifty ended in another state."}, "notes": ["A learned potential took the relaxation's first steps, and DFT finished it. No distortion of lower symmetry was looked for, except any that an order of spins or orbitals brings, so the crystal may be unstable against one.", "The values with spin–orbit coupling rest on a further run, with no atom moved. All the others leave it out.", "The hull is built from a list of measured and predicted phases of these elements, in the same method. Most of those were relaxed by a learned potential and then loosely by DFT, which in a few left the potential's cell as it was.", "In our tests the cohesive energies of 22 transition metals missed by 0.4 eV per atom on average, and a compound carries its elements' errors in proportion.", "The states at the Fermi level are averaged over about 0.1 eV.", "A label such as La1 counts that element's sites, in the structure's order.", "The formation energy is relative to double hcp La, fcc Pd (ferromagnetic in r²SCAN, unlike the real metal; the moments lower that metal by about 10 meV per Pd atom) and grey Sn.", "Our list of phases has no other structure of this formula, so none was compared.", "r²SCAN puts grey tin, the reference for Sn, about 0.1 eV per atom too far below white tin, the metal (against the real difference in Mehl et al., arXiv:2010.07168). So a metal's formation energy can be about 0.1 eV too high for each Sn atom, as our fit to measured intermetallics also finds, with a wide scatter. That changes its energy above the hull only where elemental Sn is a competing phase."], "structure": {"cell": {"a": 8.306, "b": 13.043, "c": 4.807}, "sites": [["La", "2a", 0, 0, 0], ["La", "4g", 0.1529, 0.2861, 0], ["La", "4h", 0.1823, 0.5647, 0.5], ["Pd", "2c", 0, 0.5, 0], ["Sn", "4h", 0.0704, 0.8299, 0.5]], "relaxed_in": "r²SCAN", "before_relaxation": {"source": "a calculated one from the Alexandria database", "space_group": "Pbam", "cell": {"a": 8.229, "b": 12.91, "c": 4.864}, "sites": [["La", "2a", 0, 0, 0], ["La", "4g", 0.1489, 0.2873, 0], ["La", "4h", 0.1867, 0.5656, 0.5], ["Pd", "2c", 0, 0.5, 0], ["Sn", "4h", 0.0744, 0.8299, 0.5]]}}, "values": {"formation_energy_eV_per_atom": -0.772, "energy_above_hull_meV_per_atom": 0, "cohesive_energy_eV_per_atom": 4.56, "band_gap_eV": 0.0, "states_at_fermi_level_per_eV_per_atom": 0.75, "unenhanced_sommerfeld_coefficient_mJ_per_K2_per_mol_of_atoms": 1.78, "density_g_per_cm3": 6.62, "volume_Å3_per_atom": 32.55, "magnetic_order": "none", "formation_energy_with_spin_orbit_eV_per_atom": -0.774, "band_gap_with_spin_orbit_eV": 0.0, "states_at_fermi_level_with_spin_orbit_per_eV_per_atom": 0.76, "dimensions_of_bonding": 3, "is_polar": false, "nearest_neighbours_Å": {"La–Pd": 2.96, "La–Sn": 3.32}, "neighbours": {"La1": "4 Sn at 3.32 Å and 8 La (4 at 3.67, 2 at 3.94 and 2 at 4.01 Å)", "La2": "1 Pd at 3.07 Å, 4 Sn (2 at 3.37 and 2 at 3.39 Å) and 4 La (1 at 3.94, 2 at 4.00 and 1 at 4.01 Å)", "La3": "2 Pd at 2.96 Å (108° apart), 5 La (1 at 3.47, 2 at 3.67 and 2 at 4.00 Å) and 3 Sn (1 at 3.50, 1 at 3.58 and 1 at 3.69 Å)", "Pd": "6 La (4 at 2.96 and 2 at 3.07 Å) [octahedron, angles 72 to 108°]", "Sn": "9 La at 3.32 to 3.69 Å"}, "lowest_mixture_of_other_formulas": [{"formula": "La5Sn3", "space_group": "P6_3/mcm", "share_of_atoms": 0.667, "formation_energy_eV_per_atom": -0.832, "structure_is_from": "the Materials Project"}, {"formula": "La7Pd3", "space_group": "P6_3mc", "share_of_atoms": 0.208, "formation_energy_eV_per_atom": -0.534, "structure_is_from": "the Materials Project"}, {"formula": "LaPd", "space_group": "Cmcm", "share_of_atoms": 0.125, "formation_energy_eV_per_atom": -0.844, "structure_is_from": "the Materials Project"}], "energy_above_that_mixture_meV_per_atom": -1}, "notes_on_the_results": {"notes": ["No lower state came from starting with parallel or opposed spins. The first, coarse run had moments, which died in the relaxation."]}, "run_times": {"relaxation_and_ground_state": ["The learned potential PET-MAD, first guess at the structure, which DFT may not use (16 atoms): 16 s on 4 vCPUs (AMD EPYC).", "r²SCAN single point, 2 runs (16 atoms): 21 s (96 k-points, light settings) and 54 s (24 k-points, spin-polarised) on 4 vCPUs (AMD EPYC).", "r²SCAN single point, 10 runs: from 21 s (16 atoms, 180 k-points) to 2.5 min (32 atoms, 48 k-points, spin-polarised, light settings) on 16 vCPUs (AMD EPYC), summing to 9.6 min.", "r²SCAN relaxation, 2 runs (16 atoms, 72 k-points, spin-polarised, 9 steps): 2.1 to 2.2 min each on 16 vCPUs (AMD EPYC).", "r²SCAN single point with band energies (16 atoms, 96 k-points, bands at 110 k-points): 31 s on 16 vCPUs (AMD EPYC).", "r²SCAN single point with density of states (16 atoms, 54 k-points, 432-point k-mesh for the density of states): 23 s on 16 vCPUs (AMD EPYC).", "r²SCAN+SOC single point with density of states (16 atoms, 54 k-points, 432-point k-mesh for the density of states): 2.1 min on 16 vCPUs (AMD EPYC).", "Together these used 4.6 vCPU-hours."]}}